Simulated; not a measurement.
{"subject": "Diffusion of Cl as an interstitial along the Σ5 (210)[001] symmetric tilt boundary of TiN (rock salt)", "series": ["Interstitials diffusing along the Σ5 (210)[001] symmetric tilt boundary of TiN (rock salt), in which the moving element changes", "Diffusion of Cl as an interstitial along grain boundaries of TiN (rock salt), in which the boundary changes"], "method": "Plane-wave PAW r²SCAN, at a cutoff of 510 eV, with no spin–orbit coupling, zero-point energy, tunnelling or entropy. The periodic cell has 208 sites and one defect, 8.5 Å from its images. Its size is fixed, as are the atoms at its second boundary, 13.3 Å away. The perfect crystal's cell has 128 sites, and meshes that are about as dense. The perfect crystal's lowest form was also relaxed in r²SCAN in a cell of 432 sites. That changes its lowest energy by -0.20 eV in r²SCAN, and the segregation energies count from there. PBEsol and RPBE take r²SCAN's change. The perfect crystal's barriers are still the smaller cell's. A learned potential proposed the defect's forms and the hops between them, some of several atoms at once, within about 4.5 Å of the boundary. An optimiser of ours then relaxed on r²SCAN's forces the forms that might be lowest, and the forms and saddles of the lowest routes, aiming at 0.03 eV/Å, on 5 k-points and with a Gaussian smearing of 0.25 eV. Those runs had no spin. Hops in which atoms pass from site to site in a ring round the cell were left out. Each relaxed hop was traced from end to end, in steps that move no atom by more than about 1 Å, so a short one may have no points but its ends and its top. No frequencies were calculated. Each energy is a single point on 28 k-points, with a search for lower electronic states, extrapolated from a smearing of 0.15 eV. There the program solves a few k-points and interpolates to the rest, and the search's trials take a coarser mesh. The other methods are such single points on r²SCAN's deciding structures, on 28 k-points, scaled to their own volume of TiN: PBEsol (480 eV, lengths × 0.9931) and RPBE (480 eV, lengths × 1.01). Lengths, charges and moments are r²SCAN's. A route is a chain of hops that carries Cl on without end, at least partly along the named direction, and its migration barrier is its highest point over that defect's lowest form. Each migration barrier counts from the lowest state in its own cell, so where the boundary binds the mover it can have a higher one than the crystal and still carry more.", "known_errors": "In random cases without a gap, a second search, twice as hard and on another potential, changed the easiest direction's value by 0.03 eV on average (2% of the mean value), and by over 0.1 eV in 4 of 32, and the other direction's by 0.02 eV on average (1% of the mean value), and by over 0.1 eV in 3 of 32. In tests, mostly of metals' grain boundaries, a new search in a cell of about twice the area changed the easiest direction's value by 0.15 eV on average (8% of the mean value), and by over 0.1 eV in 7 of 12, and the other direction's by 0.13 eV on average (6% of the mean value), and by over 0.1 eV in 3 of 11. One ordered boundary or interface at 0 K isn't a real one, which is more disordered and has many routes. ", "lab_check": "Too few measurements could be compared to pass or fail our migration barriers in conducting compounds. The mean error of r²SCAN was 1.56 eV for 3 loosely measured activation energies of guests in films of TiN (205% of their size, with all of ours too high). Such measurements disagree widely, and a film may have open gaps between its grains.", "clean_boundary": {"method": "r²SCAN", "crystal": "rock salt", "sigma": 5, "disorientation_deg": 36.87, "energy_J_m2": 1.81, "excess_volume_A": 0.96, "work_of_separation_J_m2": 2.73, "roomiest_hole_radius_A": 2.38, "roomiest_hole_radius_in_the_bulk_A": 1.83, "repeat_in_coincidence_cells": 1, "found_by": "A search of 659 trials on interatomic potentials, ranked by the learned PET-MAD, varied the grains' slide, the boundary's number of atoms and its repeat, at the crystal's composition. r²SCAN relaxed the lowest candidates, and this is the lowest of those that ended soundly, or the simplest that ties with it."}, "doubts": ["Some of these results are doubtful; see the notes after them."], "in_the_perfect_crystal": [{"defect": "Cl as an interstitial", "searched": {"PET-MAD": {"starts": 22, "forms": 5, "paths": 377}, "r²SCAN": {"forms": 5, "paths": 12, "further_tops_looked_at": 3}}, "forms": [{"form": "A", "Cl": {"neighbours_A": {"Ti": [2.32, 2.32, 2.36, 2.36, 2.45, 2.45], "N": [2.36]}, "next_atom_beyond_those_A": 2.9, "Voronoi_volume_A3": 12.0, "Bader_charge_e": -0.83}, "antisites": ["Cl on N"], "atoms_between_sites": ["N"], "over_the_lowest_form_eV": {"r²SCAN": 0.0}}, {"form": "B", "Cl": {"neighbours_A": {"Ti": [2.35, 2.37, 2.37, 2.38, 2.4, 2.41]}, "next_atom_beyond_those_A": 2.68, "Voronoi_volume_A3": 12.4, "Bader_charge_e": -0.86}, "antisites": ["Cl on N"], "over_the_lowest_form_eV": {"r²SCAN": 0.08}}, {"form": "C", "Cl": {"neighbours_A": {"Ti": [2.24, 2.24, 2.24], "N": [2.24]}, "next_atom_beyond_those_A": 2.5, "Voronoi_volume_A3": 11.6, "Bader_charge_e": -0.81}, "antisites": ["Cl on N"], "atoms_between_sites": ["N"], "host_atoms_well_off_their_sites": 1, "over_the_lowest_form_eV": {"r²SCAN": 0.93}}, {"form": "D", "Cl": {"neighbours_A": {"N": [1.6]}, "next_atom_beyond_those_A": 2.19, "Voronoi_volume_A3": 10.2, "Bader_charge_e": -0.32}, "antisites": ["Cl on N"], "atoms_between_sites": ["N"], "host_atoms_well_off_their_sites": 1, "over_the_lowest_form_eV": {"r²SCAN": 2.29}}, {"form": "E", "Cl": {"neighbours_A": {"Ti": [2.16, 2.16, 2.16, 2.16], "N": [2.22, 2.22, 2.22, 2.22]}, "next_atom_beyond_those_A": 3.54, "Voronoi_volume_A3": 9.0, "Bader_charge_e": -0.62}, "over_the_lowest_form_eV": {"r²SCAN": 2.68}}], "main_hops": [{"hop": 1, "between_forms": ["A", "C"], "atoms_that_move_A": [["N", 1.31]], "N_at_the_top": {"neighbours_A": {"N": [1.73, 2.25, 2.25], "Ti": [1.86, 1.9, 1.9, 2.23], "Cl": [2.3]}, "next_atom_beyond_those_A": 3.21, "Voronoi_volume_A3": 7.3, "Bader_charge_e": -1.12}, "top_over_its_two_ends_eV": {"r²SCAN": [1.4, 0.48]}, "top_over_the_lowest_form_eV": {"r²SCAN": 1.4}}, {"hop": 2, "between_forms": ["C", "D"], "atoms_that_move_A": [["N", 0.88]], "N_at_the_top": {"neighbours_A": {"Cl": [1.7], "Ti": [1.94, 1.94, 1.94]}, "next_atom_beyond_those_A": 2.33, "Voronoi_volume_A3": 8.1, "Bader_charge_e": -1.13}, "top_over_its_two_ends_eV": {"r²SCAN": [1.38, 0.02]}, "top_over_the_lowest_form_eV": {"r²SCAN": 2.31}}, {"hop": 3, "between_forms": ["E", "D"], "atoms_that_move_A": [["Cl", 1.22]], "Cl_at_the_top": {"neighbours_A": {"N": [2.04, 2.36, 2.36, 2.36], "Ti": [2.14, 2.14, 2.14, 2.33]}, "next_atom_beyond_those_A": 3.09, "Voronoi_volume_A3": 9.8, "Bader_charge_e": -0.65}, "top_over_its_two_ends_eV": {"r²SCAN": [0.13, 0.53]}, "top_over_the_lowest_form_eV": {"r²SCAN": 2.81}}], "lowest_route_in_any_direction": {"hops_in_a_repeat": 8, "repeat_A": 3.0, "highest_hop": 3, "migration_barrier_eV": {"r²SCAN": 2.81, "PBEsol": 2.86, "RPBE": 2.58}}}], "at_the_boundary": [{"defect": "Cl as an interstitial", "searched": {"PET-MAD": {"starts": 65, "forms": 42, "paths": 393}, "r²SCAN": {"forms": 5, "paths": 7, "further_tops_looked_at": 6}}, "forms": [{"form": "A", "Cl": {"height_A": 0.01, "neighbours_A": {"Ti": [2.43, 2.5, 2.59, 2.68, 2.91, 2.98], "N": [2.54, 2.58, 2.69, 2.72, 3.0, 3.03]}, "next_atom_beyond_those_A": 3.16, "Voronoi_volume_A3": 15.9, "Bader_charge_e": -0.79}, "over_the_lowest_form_eV": {"r²SCAN": 0.0}}, {"form": "B", "Cl": {"height_A": 0.92, "neighbours_A": {"Ti": [2.3, 2.36, 2.44, 2.5, 2.58]}, "next_atom_beyond_those_A": 2.85, "Voronoi_volume_A3": 16.4, "Bader_charge_e": -0.88}, "antisites": ["Cl on N"], "atoms_between_sites": ["N", "Ti"], "host_atoms_well_off_their_sites": 2, "over_the_lowest_form_eV": {"r²SCAN": 2.94}}, {"form": "C", "Cl": {"height_A": 0.02, "neighbours_A": {"Ti": [2.39, 2.51, 2.6, 2.64, 2.98, 3.02], "N": [2.49, 2.64, 2.76, 2.84, 2.91]}, "next_atom_beyond_those_A": 3.14, "Voronoi_volume_A3": 15.8, "Bader_charge_e": -0.79}, "atoms_between_sites": ["Cl", "N", "Ti"], "host_atoms_well_off_their_sites": 2, "over_the_lowest_form_eV": {"r²SCAN": 3.34}}], "main_hops": [{"hop": 1, "between_forms": ["A", "A"], "atoms_that_move_A": [["Cl", 2.12]], "Cl_at_the_top": {"height_A": 0.08, "neighbours_A": {"Ti": [2.25, 2.4, 2.68], "N": [2.42, 2.61, 2.86]}, "next_atom_beyond_those_A": 2.96, "Voronoi_volume_A3": 16.1, "Bader_charge_e": -0.74}, "top_over_its_two_ends_eV": {"r²SCAN": [0.08, 0.08]}, "top_over_the_lowest_form_eV": {"r²SCAN": 0.08}}, {"hop": 2, "between_forms": ["A", "B"], "atoms_that_move_A": [["N", 3.61], ["Cl", 2.29], ["Ti", 1.05]], "Cl_at_the_top": {"height_A": 0.85, "neighbours_A": {"Ti": [2.27, 2.34, 2.4, 2.52, 2.68], "N": [2.71, 2.85]}, "next_atom_beyond_those_A": 2.89, "Voronoi_volume_A3": 16.1, "Bader_charge_e": -0.88}, "top_over_its_two_ends_eV": {"r²SCAN": [3.53, 0.59]}, "top_over_the_lowest_form_eV": {"r²SCAN": 3.53}}, {"hop": 3, "between_forms": ["A", "C"], "atoms_that_move_A": [["N", 3.59]], "N_at_the_top": {"height_A": 0.11, "neighbours_A": {"Ti": [1.82, 2.09]}, "next_atom_beyond_those_A": 2.39, "Voronoi_volume_A3": 13.4, "Bader_charge_e": -1.41}, "top_over_its_two_ends_eV": {"r²SCAN": [3.7, 0.36]}, "top_over_the_lowest_form_eV": {"r²SCAN": 3.7}}, {"hop": 4, "between_forms": ["B", "C"], "atoms_that_move_A": [["Cl", 3.21]], "Cl_at_the_top": {"height_A": 0.47, "neighbours_A": {"Ti": [2.17, 2.23, 2.44, 2.44], "N": [2.65, 2.71]}, "next_atom_beyond_those_A": 2.78, "Voronoi_volume_A3": 15.9, "Bader_charge_e": -0.84}, "top_over_its_two_ends_eV": {"r²SCAN": [1.68, 1.27]}, "top_over_the_lowest_form_eV": {"r²SCAN": 4.61}}], "lowest_route_along_[001]": {"hops_in_a_repeat": 2, "repeat_A": {"[001]": 4.23, "[1-20]": 0.0}, "highest_hop": 1, "migration_barrier_eV": {"r²SCAN": 0.08, "PBEsol": 0.09, "RPBE": 0.04}}, "lowest_route_along_[1-20]": {"hops_in_a_repeat": 3, "repeat_A": {"[001]": 2.12, "[1-20]": 4.73}, "highest_hop": 4, "migration_barrier_eV": {"r²SCAN": 4.61, "PBEsol": 4.62, "RPBE": 4.07}}}], "result": {"in the perfect crystal": {"migration_barrier_eV": {"r²SCAN": 2.81, "PBEsol": 2.86, "RPBE": 2.58}}, "along [001]": {"migration_barrier_eV": {"r²SCAN": 0.08, "PBEsol": 0.09, "RPBE": 0.04}}, "along [1-20]": {"migration_barrier_eV": {"r²SCAN": 4.61, "PBEsol": 4.62, "RPBE": 4.07}}, "segregation_energy_eV_negative_if_bound": {"r²SCAN": -8.51, "PBEsol": -8.15, "RPBE": -7.57}, "easiest_top_over_the_lowest_state_in_the_perfect_crystal_eV": {"r²SCAN": -8.43, "PBEsol": -8.06, "RPBE": -7.54}, "easiest_direction_less_the_perfect_crystal_eV": {"r²SCAN": -2.73, "PBEsol": -2.77, "RPBE": -2.54}, "agreement": "The methods agree on the sign. In r²SCAN, PBEsol and RPBE the migration barrier is lower along the boundary. They span 0.23 eV, or 8% of the largest.", "with_the_segregation_energy_counted": {"about": "That difference plus the segregation energy is the change in the activation energy of the flux that this defect carries, while it's dilute and in equilibrium with the perfect crystal. A strongly bound one soon fills its sites, and then gains less. Another defect may carry more.", "easiest_direction_less_the_perfect_crystal_eV": {"r²SCAN": -11.25, "PBEsol": -10.92, "RPBE": -10.11}, "agreement": "The methods agree on the sign. In r²SCAN, PBEsol and RPBE that flux has a lower activation energy along the boundary. They span 1.14 eV, or 10% of the largest."}, "log10_rates": {"about": "The common logarithm of (kT/h) exp(−E/kT), per second, with that migration barrier as E. The prefactor is assumed, and entropies and correlation are left out, so it may be off by a few powers of ten. It's for a defect that is already there.", "at_100_C": {"easiest direction": {"r²SCAN": 11.8, "PBEsol": 11.7, "RPBE": 12.4, "spread": 0.7}, "perfect crystal": {"r²SCAN": -25.1, "PBEsol": -25.7, "RPBE": -22.0, "spread": 3.7}}, "at_400_C": {"easiest direction": {"r²SCAN": 12.5, "PBEsol": 12.5, "RPBE": 12.8, "spread": 0.3}, "perfect crystal": {"r²SCAN": -7.9, "PBEsol": -8.3, "RPBE": -6.2, "spread": 2.1}}}}, "structures": {"of": "Cl as an interstitial, at the boundary, relaxed in r²SCAN", "cell_A": [[8.4644, 0.0, 0.0], [0.0, 9.4634, 0.0], [0.0, 0.0, 26.5286]], "boundary_at_z_A": 13.26, "symbols": "N Ti N N Ti N N Ti N N Ti N N Ti N N Ti N N Ti N N Ti N Ti Ti N N Ti N Ti Ti N N Ti N Ti Ti N Ti N N Ti Ti N Ti N N Ti N Ti Ti N N Ti N Ti Ti N N Ti N Ti Ti N Ti N N Ti Ti Ti Ti N N Ti N Ti Ti N N Ti N Ti Ti N Ti N N Ti Ti N Ti N N Ti N Ti Ti N N Ti N Ti Ti N N Ti N Ti Ti N Ti N N Ti Ti Ti Ti N N Ti N Ti Ti N N Ti N Ti Ti N Ti N N Ti Ti N Ti N N Ti N Ti Ti N N Ti N Ti Ti N N Ti N Ti Ti N Ti N N Ti Ti Ti Ti N N Ti N Ti Ti N N Ti N Ti Ti N Ti N N Ti Ti N Ti N N Ti N Ti Ti N N Ti N Ti Ti N N Ti N Ti Ti N Ti N N Ti Ti Cl", "lowest_form_A": [[0.0, 4.19, 0.98], [2.12, 4.11, 1.01], [2.12, 2.37, 1.88], [0.0, 2.37, 24.65], [0.0, 4.11, 25.52], [2.12, 4.19, 25.55], [4.23, 4.19, 0.98], [6.35, 4.11, 1.01], [6.35, 2.37, 1.88], [4.23, 2.37, 24.65], [4.23, 4.11, 25.52], [6.35, 4.19, 25.55], [2.12, 8.93, 0.98], [4.23, 8.84, 1.01], [4.23, 7.1, 1.88], [2.12, 7.1, 24.65], [2.12, 8.84, 25.52], [4.23, 8.93, 25.55], [6.35, 8.93, 0.98], [8.46, 8.84, 1.01], [8.46, 7.1, 1.88], [6.35, 7.1, 24.65], [6.35, 8.84, 25.52], [8.46, 8.93, 25.55], [0.0, 2.42, 2.03], [2.12, 0.56, 2.76], [0.01, 0.47, 2.8], [0.01, 3.32, 3.77], [2.12, 3.35, 3.81], [2.13, 1.43, 4.72], [0.01, 1.39, 4.73], [0.01, 4.25, 5.65], [2.13, 4.26, 5.7], [0.02, 2.37, 6.61], [2.13, 2.37, 6.61], [2.14, 0.48, 7.53], [0.02, 0.5, 7.57], [0.02, 3.35, 8.49], [2.14, 3.32, 8.51], [2.15, 1.4, 9.42], [0.03, 1.43, 9.45], [0.02, 4.29, 10.42], [2.15, 4.2, 10.46], [0.03, 2.36, 11.19], [2.15, 2.39, 11.35], [2.12, 0.67, 12.24], [0.05, 0.69, 12.23], [2.1, 0.54, 14.24], [-0.03, 0.63, 14.28], [-0.02, 2.36, 15.17], [2.08, 2.31, 15.32], [-0.02, 4.17, 16.06], [2.09, 4.26, 16.09], [2.09, 1.4, 17.07], [-0.03, 1.38, 17.11], [-0.02, 3.3, 18.02], [2.09, 3.34, 18.03], [2.09, 0.48, 18.94], [-0.02, 0.47, 19.0], [2.1, 2.36, 19.91], [-0.02, 2.36, 19.92], [-0.02, 4.25, 20.84], [2.1, 4.24, 20.88], [2.1, 1.38, 21.8], [-0.01, 1.42, 21.82], [-0.01, 3.34, 22.72], [2.11, 3.32, 22.76], [2.11, 0.47, 23.73], [-0.01, 0.56, 23.77], [2.11, 2.42, 24.49], [4.23, 2.42, 2.04], [6.35, 0.57, 2.76], [4.24, 0.47, 2.8], [4.24, 3.33, 3.78], [6.36, 3.35, 3.81], [6.36, 1.43, 4.72], [4.25, 1.39, 4.73], [4.25, 4.25, 5.65], [6.36, 4.26, 5.7], [4.25, 2.37, 6.62], [6.37, 2.37, 6.61], [6.37, 0.48, 7.53], [4.26, 0.5, 7.58], [4.25, 3.35, 8.5], [6.37, 3.32, 8.51], [6.37, 1.4, 9.42], [4.26, 1.42, 9.46], [4.26, 4.28, 10.44], [6.36, 4.19, 10.47], [4.26, 2.33, 11.21], [6.37, 2.38, 11.36], [6.38, 0.65, 12.25], [4.25, 0.56, 12.28], [6.29, 0.66, 14.29], [4.22, 0.65, 14.28], [4.2, 2.37, 15.18], [6.32, 2.34, 15.34], [4.2, 4.18, 16.07], [6.32, 4.27, 16.11], [6.32, 1.41, 17.08], [4.2, 1.39, 17.1], [4.2, 3.3, 18.02], [6.32, 3.34, 18.03], [6.32, 0.49, 18.96], [4.21, 0.47, 19.0], [6.33, 2.36, 19.92], [4.21, 2.36, 19.92], [4.21, 4.25, 20.83], [6.33, 4.24, 20.88], [6.33, 1.38, 21.8], [4.22, 1.42, 21.81], [4.22, 3.34, 22.72], [6.34, 3.32, 22.76], [6.34, 0.47, 23.73], [4.22, 0.56, 23.76], [6.34, 2.42, 24.5], [2.12, 7.15, 2.04], [4.24, 5.3, 2.76], [2.12, 5.21, 2.8], [2.12, 8.06, 3.78], [4.24, 8.08, 3.81], [4.24, 6.16, 4.72], [2.13, 6.12, 4.73], [2.13, 8.98, 5.65], [4.25, 9.0, 5.7], [2.14, 7.1, 6.61], [4.25, 7.11, 6.61], [4.26, 5.21, 7.52], [2.15, 5.22, 7.56], [2.15, 8.09, 8.49], [4.26, 8.05, 8.52], [4.28, 6.13, 9.42], [2.16, 6.15, 9.43], [2.15, 9.01, 10.45], [4.27, 8.92, 10.48], [2.16, 7.05, 11.16], [4.27, 7.1, 11.36], [4.25, 5.37, 12.25], [2.12, 5.31, 12.27], [4.22, 5.29, 14.26], [2.09, 5.35, 14.28], [-0.02, 5.23, 14.27], [4.19, 7.03, 15.36], [2.08, 8.9, 16.05], [4.19, 8.99, 16.08], [4.19, 6.13, 17.1], [2.07, 6.11, 17.11], [2.08, 8.04, 18.01], [4.2, 8.07, 18.04], [4.2, 5.21, 18.96], [2.09, 5.2, 19.01], [4.21, 7.09, 19.92], [2.1, 7.1, 19.92], [2.1, 8.99, 20.82], [4.21, 8.98, 20.88], [4.22, 6.12, 21.8], [2.1, 6.15, 21.81], [2.11, 8.07, 22.72], [4.22, 8.06, 22.75], [4.23, 5.2, 23.73], [2.11, 5.3, 23.77], [4.23, 7.15, 24.49], [6.35, 7.15, 2.04], [8.47, 5.3, 2.76], [6.35, 5.2, 2.8], [6.36, 8.06, 3.78], [8.47, 8.08, 3.81], [8.48, 6.16, 4.71], [6.36, 6.12, 4.73], [6.36, 8.98, 5.66], [8.48, 9.0, 5.7], [6.37, 7.1, 6.61], [8.48, 7.11, 6.6], [8.49, 5.2, 7.5], [6.36, 5.22, 7.57], [6.37, 8.09, 8.5], [8.49, 8.06, 8.5], [8.49, 6.11, 9.37], [6.38, 6.14, 9.43], [6.39, 9.02, 10.44], [8.51, 8.93, 10.43], [6.39, 7.06, 11.19], [8.56, 7.04, 11.14], [8.48, 5.37, 12.22], [6.36, 5.26, 12.26], [10.54, 7.08, 15.17], [6.33, 5.35, 14.31], [6.25, 7.02, 15.36], [8.43, 7.04, 15.35], [6.3, 8.91, 16.1], [8.42, 9.0, 16.09], [8.43, 6.12, 17.1], [6.31, 6.09, 17.15], [6.32, 8.04, 18.03], [8.44, 8.07, 18.03], [8.44, 5.21, 18.96], [6.32, 5.19, 19.03], [8.44, 7.09, 19.92], [6.32, 7.1, 19.93], [6.33, 8.99, 20.83], [8.45, 8.97, 20.87], [8.45, 6.11, 21.8], [6.33, 6.15, 21.82], [6.34, 8.07, 22.72], [8.45, 8.06, 22.75], [8.46, 5.2, 23.73], [6.34, 5.29, 23.77], [8.46, 7.15, 24.49], [-0.98, 7.9, 13.28]], "top_of_the_easiest_route_A": [[0.0, 4.19, 0.98], [2.12, 4.11, 1.01], [2.12, 2.37, 1.88], [0.0, 2.37, 24.65], [0.0, 4.11, 25.52], [2.12, 4.19, 25.55], [4.23, 4.19, 0.98], [6.35, 4.11, 1.01], [6.35, 2.37, 1.88], [4.23, 2.37, 24.65], [4.23, 4.11, 25.52], [6.35, 4.19, 25.55], [2.12, 8.93, 0.98], [4.23, 8.84, 1.01], [4.23, 7.1, 1.88], [2.12, 7.1, 24.65], [2.12, 8.84, 25.52], [4.23, 8.93, 25.55], [6.35, 8.93, 0.98], [8.46, 8.84, 1.01], [8.46, 7.1, 1.88], [6.35, 7.1, 24.65], [6.35, 8.84, 25.52], [8.46, 8.93, 25.55], [0.0, 2.42, 2.03], [2.12, 0.57, 2.76], [0.0, 0.48, 2.79], [-0.0, 3.34, 3.76], [2.12, 3.36, 3.8], [2.12, 1.44, 4.71], [-0.0, 1.41, 4.72], [-0.0, 4.27, 5.64], [2.12, 4.28, 5.69], [-0.0, 2.4, 6.6], [2.12, 2.39, 6.61], [2.11, 0.51, 7.52], [-0.0, 0.53, 7.56], [-0.0, 3.38, 8.49], [2.12, 3.35, 8.51], [2.12, 1.44, 9.42], [-0.0, 1.47, 9.44], [-0.0, 4.34, 10.42], [2.12, 4.24, 10.46], [-0.0, 2.41, 11.18], [2.12, 2.43, 11.35], [2.09, 0.71, 12.24], [-0.0, 0.76, 12.23], [2.12, 0.53, 14.25], [-0.0, 0.6, 14.29], [-0.0, 2.33, 15.19], [2.11, 2.28, 15.33], [-0.0, 4.13, 16.07], [2.12, 4.22, 16.1], [2.12, 1.37, 17.07], [-0.0, 1.35, 17.13], [-0.0, 3.27, 18.03], [2.12, 3.31, 18.04], [2.12, 0.46, 18.95], [-0.0, 0.44, 19.01], [2.12, 2.34, 19.92], [-0.0, 2.33, 19.92], [0.0, 4.23, 20.84], [2.12, 4.22, 20.89], [2.12, 1.37, 21.8], [-0.0, 1.4, 21.82], [-0.0, 3.33, 22.73], [2.12, 3.31, 22.76], [2.12, 0.46, 23.73], [-0.0, 0.56, 23.77], [2.12, 2.41, 24.5], [4.23, 2.42, 2.04], [6.35, 0.57, 2.76], [4.23, 0.48, 2.8], [4.23, 3.34, 3.77], [6.35, 3.36, 3.8], [6.35, 1.44, 4.71], [4.23, 1.41, 4.73], [4.23, 4.27, 5.64], [6.34, 4.28, 5.69], [4.23, 2.4, 6.61], [6.34, 2.39, 6.61], [6.34, 0.51, 7.52], [4.23, 0.53, 7.58], [4.23, 3.38, 8.5], [6.34, 3.35, 8.5], [6.34, 1.44, 9.42], [4.23, 1.46, 9.46], [4.23, 4.32, 10.45], [6.34, 4.24, 10.46], [4.23, 2.37, 11.2], [6.34, 2.43, 11.35], [6.36, 0.71, 12.24], [4.23, 0.61, 12.27], [6.34, 0.52, 14.25], [4.23, 0.61, 14.27], [4.23, 2.33, 15.17], [6.36, 2.28, 15.33], [4.23, 4.14, 16.05], [6.34, 4.22, 16.1], [6.35, 1.37, 17.07], [4.23, 1.35, 17.1], [4.23, 3.27, 18.01], [6.34, 3.31, 18.04], [6.35, 0.46, 18.95], [4.23, 0.44, 19.0], [6.35, 2.34, 19.92], [4.23, 2.34, 19.92], [4.23, 4.24, 20.83], [6.35, 4.22, 20.89], [6.35, 1.37, 21.8], [4.23, 1.41, 21.82], [4.23, 3.33, 22.72], [6.35, 3.31, 22.76], [6.35, 0.46, 23.73], [4.23, 0.56, 23.77], [6.35, 2.41, 24.5], [2.12, 7.16, 2.04], [4.23, 5.3, 2.76], [2.12, 5.21, 2.8], [2.12, 8.07, 3.77], [4.23, 8.09, 3.81], [4.23, 6.18, 4.71], [2.12, 6.14, 4.72], [2.12, 9.0, 5.65], [4.23, 9.02, 5.7], [2.12, 7.13, 6.6], [4.23, 7.13, 6.61], [4.23, 5.24, 7.52], [2.13, 5.25, 7.56], [2.12, 8.12, 8.49], [4.23, 8.08, 8.51], [4.23, 6.17, 9.42], [2.12, 6.18, 9.42], [2.11, 9.05, 10.45], [4.23, 8.96, 10.47], [2.11, 7.09, 11.15], [4.23, 7.14, 11.35], [4.23, 5.42, 12.25], [2.1, 5.37, 12.28], [4.23, 5.24, 14.25], [2.1, 5.31, 14.3], [-0.0, 5.16, 14.3], [4.23, 7.0, 15.35], [2.12, 8.87, 16.07], [4.23, 8.96, 16.08], [4.23, 6.1, 17.08], [2.11, 6.07, 17.13], [2.12, 8.01, 18.02], [4.23, 8.04, 18.04], [4.23, 5.18, 18.96], [2.12, 5.17, 19.02], [4.23, 7.07, 19.92], [2.12, 7.07, 19.92], [2.12, 8.97, 20.83], [4.23, 8.96, 20.88], [4.23, 6.1, 21.8], [2.12, 6.14, 21.82], [2.12, 8.06, 22.72], [4.23, 8.04, 22.76], [4.23, 5.2, 23.73], [2.11, 5.29, 23.77], [4.23, 7.14, 24.5], [6.35, 7.16, 2.04], [8.46, 5.3, 2.76], [6.35, 5.21, 2.8], [6.35, 8.07, 3.77], [8.46, 8.09, 3.81], [8.46, 6.17, 4.7], [6.35, 6.14, 4.72], [6.34, 9.0, 5.65], [8.46, 9.02, 5.69], [6.34, 7.13, 6.6], [8.46, 7.13, 6.59], [8.46, 5.23, 7.48], [6.34, 5.25, 7.56], [6.34, 8.12, 8.48], [8.46, 8.09, 8.47], [8.46, 6.13, 9.34], [6.34, 6.18, 9.42], [6.35, 9.05, 10.45], [8.46, 8.98, 10.4], [6.35, 7.09, 11.15], [8.46, 7.07, 11.06], [8.46, 5.43, 12.21], [6.36, 5.37, 12.28], [10.59, 7.02, 15.24], [6.36, 5.31, 14.3], [6.34, 7.02, 15.23], [8.46, 6.99, 15.42], [6.34, 8.87, 16.07], [8.46, 8.97, 16.13], [8.46, 6.06, 17.16], [6.35, 6.07, 17.13], [6.35, 8.01, 18.02], [8.46, 8.04, 18.07], [8.46, 5.18, 18.97], [6.34, 5.17, 19.02], [8.46, 7.07, 19.93], [6.34, 7.07, 19.92], [6.35, 8.97, 20.83], [8.46, 8.96, 20.88], [8.46, 6.1, 21.8], [6.35, 6.14, 21.82], [6.35, 8.06, 22.72], [8.46, 8.04, 22.76], [8.46, 5.2, 23.73], [6.35, 5.29, 23.77], [8.46, 7.14, 24.5], [0.01, 7.86, 13.34]]}, "notes_on_the_results": {"doubts": ["For Cl as an interstitial, at the boundary: its route along [1-20] passes a form with an atom on another element's site, and such routes weren't sought systematically.", "For Cl as an interstitial, in the perfect crystal: its lowest form has an atom on another element's site, and might come apart. Such forms weren't sought systematically, so other cells may have one that was missed. In r²SCAN, at the relaxations' settings, it lies 2.63 eV under the lowest relaxed form with none, from which its barriers would be that much lower.", "For Cl as an interstitial, in the perfect crystal: its route in any direction passes a form with an atom on another element's site, and such routes weren't sought systematically.", "For Cl as an interstitial, in the perfect crystal: its lowest form also has N of the clean cell over 0.7 Å from any site, as when the guest pushes an atom aside or takes its place."]}, "run_times": ["search for forms and paths on the learned potential PET-MAD, 2 runs (209 atoms): 46 to 4,158 s each on 16 vCPUs (AMD EPYC 9755, Intel Xeon).", "force constants on the learned potential PET-MAD, from which DFT's optimiser starts, 7 runs (209 atoms): 50 to 160 s each on 8 vCPUs (AMD EPYC, AMD EPYC 9755, Intel Xeon).", "r²SCAN relaxations of forms, paths and saddles in the DFT code, 8 runs (209 atoms): 14 to 185 s each on one H100.", "search for forms and paths on the learned potential PET-MAD, 22 runs (129 to 209 atoms): 2 to 2,477 s each on 8 vCPUs (AMD EPYC, AMD EPYC 9755, Intel Xeon).", "r²SCAN single point, with a search for lower electronic states, in the DFT code, 18 runs (129 to 433 atoms): 29 to 138 s each on one H100.", "PBEsol stresses of the perfect crystal, for its lattice, in the DFT code (2 atoms): 5 s on 16 vCPUs (AMD EPYC).", "PBEsol single point, with a search for lower electronic states, in the DFT code, 5 runs (129 to 209 atoms): 21 to 33 s each on one H100.", "RPBE stresses of the perfect crystal, for its lattice, in the DFT code (2 atoms): 5 s on 16 vCPUs (AMD EPYC).", "RPBE single point, with a search for lower electronic states, in the DFT code, 5 runs (129 to 209 atoms): 19 to 34 s each on one H100.", "r²SCAN single point, with a search for lower electronic states, in the DFT code, 2 runs (128 to 208 atoms): 316 to 851 s each on 16 vCPUs (AMD EPYC).", "PBEsol single point, with a search for lower electronic states, in the DFT code, 2 runs (128 to 208 atoms): 151 to 520 s each on 16 vCPUs (AMD EPYC).", "RPBE single point, with a search for lower electronic states, in the DFT code, 2 runs (128 to 208 atoms): 141 to 496 s each on 16 vCPUs (AMD EPYC).", "r²SCAN relaxations of forms, paths and saddles in the DFT code, 20 runs (129 atoms): 232 to 2,541 s each on 8 vCPUs (AMD EPYC 9755).", "r²SCAN relaxation (129 atoms): 201 s on 8 vCPUs (AMD EPYC 9755).", "r²SCAN relaxation (433 atoms): 24 s on one H100."]}